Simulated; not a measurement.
{"formula": "Cs12O3Cl5", "space_group": "P-62m", "property": "a calculation that gave no result", "of": {"calculation": "the spins' linear response", "settings": {"transition": "Curie", "functional": "r2SCAN"}}, "method": {"name": "the spins' linear response, for the crystal as relaxed in r²SCAN+rVV10", "program": "dft"}, "notes": ["The remaining notes are on the crystal's structure and ground state.", "Without a U, r²SCAN+rVV10 can turn an insulating oxide or halide with moments into a metal.", "r²SCAN+rVV10 can give a metal moments that are too large, or that the real one lacks, and can choose the wrong order."], "caution": "The crystal's structure or ground state is in some doubt; see the notes after the results.", "structure": {"cell": {"a": 13.809, "c": 4.575}, "sites": [["Cs", "3f", 0.1851, 0, 0], ["Cs", "3f", 0.4635, 0, 0], ["Cs", "6k", 0.2104, 0.7716, 0.5], ["O", "3g", 0.3401, 0, 0.5], ["Cl", "2c", "1/3", "2/3", 0], ["Cl", "3f", 0.711, 0, 0]], "relaxed_in": "r²SCAN+rVV10", "starting_structure": "a calculated one from the Alexandria database"}, "ground_state": {"method": "r²SCAN+rVV10", "program": "dft", "energy_above_hull_meV_per_atom": 32, "magnetic_order": "ferromagnetic", "kind_of_order_is_decided_in_this_method": false}, "notes_on_the_results": {"notes": ["The calculation in r²SCAN gave no ordering temperature. The response couldn't be completed, as happens where a moment dies on the finer mesh or the state is unstable, so there are no values.", "The remaining notes are on the crystal's structure and ground state.", "The magnetic order is undecided, since no order with opposed spins was tried."]}, "run_times": {"this_calculation": ["r²SCAN single point (20 atoms, 24 k-points, spin-polarised, light settings): 30 s on 4 vCPUs (Intel Xeon).", "r²SCAN single point with exchange couplings, stopped by an error (20 atoms, 176 k-points, spin-polarised): 15 min on 32 vCPUs (Intel Xeon).", "Together these used 8.1 vCPU-hours."]}}